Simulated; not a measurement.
{"property": "migration barrier of a dopant or an impurity", "host": "ZnO", "host_structure": "wurtzite", "guest": "Br", "defect": "interstitial Br", "charge": 1, "unpaired_electrons": 0, "choice_of_charge": "A rough first look in r²SCAN tried the charges +1 and −1. This one was taken as the lowest of those over part of the gap. It needn't be the stable one at a given Fermi level.", "definition": "The highest point of the lowest path that was found on which the guest can travel without end in at least one direction, counted from the defect's lowest form (a form is a relaxed local minimum), at a fixed charge and spin. As for diffusion in equilibrium, the path needn't pass through that form, though a guest that starts there has to get out of it first. The guest may take a host atom's site while that atom stays beside it (within 3.3 Å for the lowest form, unless the path has a lower one, and about 4.7 Å on the way, or 0.3 Å more in the larger cell). It leaves out the energy to form the defect, and any trapping at others.", "method": "Plane-wave PAW DFT in our DFT code, on the host's r²SCAN lattice, with the supercell fixed and all atoms free. Forms were relaxed from many starts and joined by climbing-image elastic bands, in r²SCAN at 420 eV, in 96 sites with one mean-value k-point. The search then went on from its low forms and hops in 300 sites with one mean-value k-point. In all it took 97 relaxations and 69 bands in r²SCAN. r²SCAN's barrier is from single points on the deciding structures, at 520 eV with 2×2×2 k-points. HSE06's adds to each of those the change from r²SCAN to HSE06 in the 96-site cell, where both relaxed the forms and the bands. HSE06 had no search of its own. The barrier has no spin polarisation. Single points at 420 eV, with the searches' k-points, then tested the lowest form and the highest saddle against r²SCAN's triplet and, if that lay under 2.5 eV above, against a start with opposite spins. Warnings about magnetism can come from those. A charged cell has a uniform background, and no correction, which would nearly cancel in a barrier. There is no zero-point, thermal, spin–orbit or added dispersion term.", "known_errors": "Against measured barriers of interstitials, r²SCAN missed 13 in covalent semiconductors, mostly silicon, by 0.11 eV on average (at worst 0.75 too low); 5 of H, Li and He in TiO₂, SnO₂ and In₂O₃ by 0.42 eV on average (at worst 1.15 too low); and 10 loosely measured ones, most in nitrides, by 0.43 eV on average (at worst 1.15 too low). HSE06 did about as well. None was of a halogen or in HfO₂, ZrO₂ or Al₂O₃, and a measured barrier can include trapping or be along a harder direction. The search can miss a lower form or path. A second one, with other random starts and twice the effort, moved 3 of 97 barriers by over 0.1 eV. VASP, on the same structures, came within 0.02 eV of 18 r²SCAN barriers of closed-shell defects in hosts with a gap, on average, and 0.11 at worst.", "doubts": ["Some of these results are doubtful; see the notes after them."], "migration_barrier_eV": {"r2SCAN": 0.54, "HSE06": 0.6}, "r2SCAN_barrier_is_for_travel": "within the (0 0 1) plane", "directions": {"about": "These are r²SCAN's as relaxed, and those by extent count from form A. Directions and planes are in the conventional cell, and stand for their equivalents, which together may span more dimensions than one path does. All but the lowest had a lighter search, and so are upper bounds.", "r2SCAN_barriers_by_extent_of_travel_eV": {"within the (0 0 1) plane": 0.53, "in all three dimensions": 0.61}}, "path": {"about": "Structures and energies here are r²SCAN's as relaxed, before the final single points, and energies count from form A. A letter stands for all of a form's copies by symmetry, and a hop may be taken either way. Up to five of the lowest forms are listed, with those on the path. Other atoms than those named may lie well off their sites.", "forms": {"A": {"r2SCAN_energy_eV": 0.0, "is": "Br 0.8 Å from a site of O, with a displaced O atom 1.8 Å from it. Nearest to the guest are 1 O at 1.82 Å."}, "B": {"r2SCAN_energy_eV": 0.39, "is": "Br between the sites, with a displaced Zn atom 2.4 Å from it. Nearest to the guest are 2 O at 2.00 to 2.04 Å and 1 Zn at 2.42 Å."}, "C": {"r2SCAN_energy_eV": 0.49, "is": "Br between the sites. Nearest to the guest are 2 O at 2.02 to 2.03 Å and 1 Zn at 2.38 Å."}}, "hops": [{"hop": 1, "between": ["C", "A"], "largest_moves": "Br by 1.4 Å", "r2SCAN_energies_along_it_eV": [0.49, 0.53, 0.42, 0.35, 0.3, 0.13, 0.0], "is_the_highest": true}, {"hop": 2, "between": ["A", "A"], "largest_moves": "O by 1.0 Å and Br by 0.9 Å", "r2SCAN_energies_along_it_eV": [0.0, 0.14, 0.39, 0.14, 0.0]}], "a_sequence_of_hops_that_repeats": [1, 1, 2], "at_the_highest_saddle": "Nearest to the guest are 1 O at 1.92 Å, 1 O at 2.16 Å and 1 Zn at 2.37 Å."}, "r2SCAN_as_relaxed_by_sites_in_the_supercell_eV": {"96": 0.62, "300": 0.53, "96, for the larger cell's form and saddle": 0.62}, "structures": {"about": "The cells are the host's r²SCAN ones. The atoms are those within 4.5 Å of the guest, in Å from it, as r²SCAN relaxed them. The saddle needn't lie beside the lowest form.", "space_group": "P6_3mc (186)", "conventional_cell_ang": [[3.235, 0.0, 0.0], [-1.618, 2.802, 0.0], [0.0, 0.0, 5.211]], "supercell_ang": [[0.0, 0.0, -15.634], [8.088, -14.008, 0.0], [-8.088, -14.008, 0.0]], "lowest_form": ["Br 0.00 0.00 0.00", "O -0.93 0.54 1.47", "Zn -0.56 0.32 -2.36", "Zn 1.73 -1.00 1.47", "O 1.20 -0.69 -2.07", "Zn -0.50 2.50 1.50", "Zn -2.41 -0.82 1.50", "O 2.97 0.23 0.63", "O 1.29 -2.68 0.63", "Zn 1.20 -2.58 -1.36", "Zn 2.83 0.25 -1.36", "O -0.47 2.25 -2.18", "O -2.18 -0.72 -2.18", "O 1.16 3.05 0.64", "O -2.06 -2.53 0.64", "Zn -2.06 -2.51 -1.35", "Zn 1.14 3.04 -1.35", "O 1.23 -0.71 3.29", "Zn 2.79 2.10 1.26", "Zn -0.42 -3.46 1.26", "Zn -0.46 0.27 3.76", "O -2.10 3.13 0.60", "O -3.76 0.25 0.60", "Zn -2.07 3.08 -1.38", "Zn -3.70 0.25 -1.38", "O -0.44 -3.45 -1.97", "O 2.77 2.11 -1.97", "O -0.43 2.24 3.43", "O -2.16 -0.74 3.43", "Zn 1.27 -0.73 -4.10", "Zn -3.67 2.12 1.24"], "highest_saddle": ["Br 0.00 0.00 0.00", "O -1.90 -0.23 -0.20", "O 2.15 0.05 -0.03", "Zn 0.72 1.88 1.26", "Zn -1.40 -2.11 0.69", "Zn -1.38 0.09 -2.29", "Zn 1.97 -1.87 0.65", "O 0.33 -2.84 0.02", "Zn 1.97 0.13 -2.06", "O 0.31 1.06 -2.69", "O 0.40 1.17 2.93", "O 0.41 3.18 -0.02", "Zn -3.08 1.08 0.66", "Zn 0.33 -2.73 -1.97", "O -1.29 -1.77 2.61", "O -1.29 -1.82 -2.65", "Zn -1.27 0.10 3.24", "Zn 0.34 2.90 -2.00", "O 1.93 -1.76 -2.59", "O 1.94 -1.76 2.62", "Zn 3.66 1.09 0.66", "Zn 2.02 0.06 3.33", "O -2.88 1.05 2.61", "O -2.88 2.91 0.01", "O -3.02 -2.83 -0.03", "O -2.98 1.08 -2.67", "Zn -1.32 3.93 0.63", "Zn 0.34 -2.72 3.25", "Zn -2.92 -2.71 -2.00"]}, "notes_on_the_results": {"doubts": ["In r²SCAN a form with the displaced host atom further from the guest, or the host further rearranged, lies up to 0.2 eV below the lowest compact form. It isn't the zero here, so the barrier may be too low by that much, or the defect may break up before it travels."]}, "warnings_in_any_run_including_those_set_aside": {"cutoff_below_recommended": "The cutoff of 420 eV is below the recommended 500 eV.", "barrier_in_doubt": "The path is highest at an end point, so it has no barrier, to the accuracy of force_tolerance.", "neb_end_point": "The last end point is at least 0.580 eV higher than another geometry on the same side of the energy maximum, so the barrier from this end point is underestimated.", "lost_moment": "An atom or the cell lost its initial magnetic moment."}, "run_times": ["a first look at one charge, with several r²SCAN relaxations side by side, in our DFT code (97 atoms): 266 s on 16 vCPUs (AMD EPYC).", "a stretch of the search, which is many r²SCAN relaxations and elastic bands, in our DFT code, 4 runs (97 to 301 atoms): 1,498 to 6,610 s each on 16 vCPUs (AMD EPYC).", "r²SCAN single point, in our DFT code, 2 runs (97 atoms): 19 to 30 s each on 16 vCPUs (AMD EPYC).", "r²SCAN single point, at the higher cutoff and on the finer mesh, in our DFT code, 4 runs (301 atoms): 400 to 536 s each on 16 vCPUs (AMD EPYC).", "relaxations in r²SCAN and then in HSE06, in our DFT code (97 atoms): 120 s on 16 vCPUs (AMD EPYC).", "elastic bands in r²SCAN and then in HSE06, with their ends' relaxations, in our DFT code, 3 runs (97 atoms): 438 to 629 s each on 16 vCPUs (AMD EPYC).", "HSE06 single point, in our DFT code (97 atoms): 113 s on 16 vCPUs (AMD EPYC).", "r²SCAN single points that test a closed shell against spin-polarised states, in our DFT code (301 atoms): 837 s on 16 vCPUs (AMD EPYC).", "r²SCAN and HSE06 single points that test a closed shell against spin-polarised states, in our DFT code, 2 runs (97 atoms): 353 to 504 s each on 16 vCPUs (AMD EPYC)."]}